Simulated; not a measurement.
{"series": "Core levels after adsorption of compounds of Zr on amorphous HfO₂ with 6.7 OH per nm²", "what_changes": "the ligands", "about": "These values are gathered from the members' own records, and the series may have further members that aren't given here. A pair of members is compared in the methods that have both. The methods disagree on it if two put it in opposite orders, each by more than any stated margin, and it's otherwise too close to tell if one is within that margin. Signs are counted likewise. A percentage is null where the mean size is within the margin. Agreement between methods doesn't show that they're right.", "quantities": [{"quantity": "Zr 3d5/2 binding energy from the clean face's vacuum level, in eV", "methods_and_checks": ["Plane-wave PAW DFT in VASP 6.6.1, as the difference of total energies with and without a core hole, corrected on a surface for the hole's periodic images. Each functional takes the same structure, which r²SCAN+rVV10 in our DFT code relaxed, mostly from a learned potential's proposal. Each element's binding energies are tied to one measured line, so the functionals' agreement on their size shows little, and it's their changes between members that test them. The runs have a frozen core, and on our test molecules r²SCAN's 2p shifts of Al, Si, P and S were on average 6 to 7% larger than all-electron PySCF's, by up to 0.6 eV, and some metals' were off by as large a share or more. A small shift whose initial- and final-state parts nearly cancel can be off by a larger one. A member with unlike atoms of an element gives the sort that its note names. Unless the quantity names an element, that atom can be of another element from one member to the next, as the one that binds comes first. Outside metals each face has its own zero, its vacuum level, so a change of binding energy between faces includes that of their potentials, and spectra wouldn't show it as it stands. Members can differ in their site and coverage, and their own records have the known errors."], "members": [{"member": "ZrCl4", "note": "3d5/2 of Zr in ZrCl4, bonded to 4 Cl, and to 2 O of the surface; its sort is unchecked against measurements", "r²SCAN": 186.76, "HSE06": 186.8, "PBEsol": 186.34}, {"member": "Zr(NMe2)4", "note": "3d5/2 of Zr in Zr(NMe2)4, bonded to 4 N, and to O of the surface; its sort is unchecked against measurements", "r²SCAN": 185.18, "HSE06": 185.23, "PBEsol": 184.84}, {"member": "ZrCp(NMe2)3", "note": "3d5/2 of Zr in ZrCp(NMe2)3, bonded to 3 N and 5 C, and to O of the surface; its sort is unchecked against measurements", "r²SCAN": 185.3, "HSE06": 185.29, "PBEsol": 184.96}], "agreement": {"margin": 0.1, "all methods": {"on_each_member's_sign": {"agree": 3, "disagree": 0}, "on_each_pair's_order": {"agree": 2, "disagree": 0, "too_close_to_tell": 1}}, "HSE06 against r²SCAN": {"on_each_member's_sign": {"agree": 3, "disagree": 0}, "on_each_pair's_order": {"agree": 2, "disagree": 0, "too_close_to_tell": 1}, "mean_difference": 0.0267, "mean_absolute_difference_as_percent_of_the_mean_size": 0.0, "mean_absolute_difference_in_changes_between_members_as_percent_of_their_mean_size": 3.8}, "PBEsol against r²SCAN": {"on_each_member's_sign": {"agree": 3, "disagree": 0}, "on_each_pair's_order": {"agree": 3, "disagree": 0}, "mean_difference": -0.367, "mean_absolute_difference_as_percent_of_the_mean_size": 0.2, "mean_absolute_difference_in_changes_between_members_as_percent_of_their_mean_size": 5.1}}}, {"quantity": "shift of the named atom's line from the free molecule's, in eV", "methods_and_checks": ["Plane-wave PAW DFT in VASP 6.6.1, as the difference of total energies with and without a core hole, corrected on a surface for the hole's periodic images. Each functional takes the same structure, which r²SCAN+rVV10 in our DFT code relaxed, mostly from a learned potential's proposal. Each element's binding energies are tied to one measured line, so the functionals' agreement on their size shows little, and it's their changes between members that test them. The runs have a frozen core, and on our test molecules r²SCAN's 2p shifts of Al, Si, P and S were on average 6 to 7% larger than all-electron PySCF's, by up to 0.6 eV, and some metals' were off by as large a share or more. A small shift whose initial- and final-state parts nearly cancel can be off by a larger one. A member with unlike atoms of an element gives the sort that its note names. Unless the quantity names an element, that atom can be of another element from one member to the next, as the one that binds comes first. Outside metals each face has its own zero, its vacuum level, so a change of binding energy between faces includes that of their potentials, and spectra wouldn't show it as it stands. Members can differ in their site and coverage, and their own records have the known errors."], "members": [{"member": "ZrCl4", "note": "3d5/2 of Zr in ZrCl4, bonded to 4 Cl, and to 2 O of the surface; counted from free ZrCl4's Zr bonded to 4 Cl; its sort is unchecked against measurements", "r²SCAN": -2.59, "HSE06": -2.55, "PBEsol": -2.61}, {"member": "Zr(NMe2)4", "note": "3d5/2 of Zr in Zr(NMe2)4, bonded to 4 N, and to O of the surface; counted from free Zr(NMe2)4's Zr bonded to 4 N; its sort is unchecked against measurements", "r²SCAN": -0.04, "HSE06": 0.01, "PBEsol": -0.09}, {"member": "ZrCp(NMe2)3", "note": "3d5/2 of Zr in ZrCp(NMe2)3, bonded to 3 N and 5 C, and to O of the surface; counted from free ZrCp(NMe2)3's Zr bonded to 3 N and 5 C; its sort is unchecked against measurements", "r²SCAN": -0.16, "HSE06": -0.1, "PBEsol": -0.23}], "agreement": {"margin": 0.1, "all methods": {"on_each_member's_sign": {"agree": 1, "disagree": 0, "too_close_to_tell": 2}, "on_each_pair's_order": {"agree": 3, "disagree": 0}}, "HSE06 against r²SCAN": {"on_each_member's_sign": {"agree": 1, "disagree": 0, "too_close_to_tell": 2}, "on_each_pair's_order": {"agree": 3, "disagree": 0}, "mean_difference": 0.05, "mean_absolute_difference_as_percent_of_the_mean_size": 5.4, "mean_absolute_difference_in_changes_between_members_as_percent_of_their_mean_size": 0.8}, "PBEsol against r²SCAN": {"on_each_member's_sign": {"agree": 2, "disagree": 0, "too_close_to_tell": 1}, "on_each_pair's_order": {"agree": 3, "disagree": 0}, "mean_difference": -0.0467, "mean_absolute_difference_as_percent_of_the_mean_size": 5.0, "mean_absolute_difference_in_changes_between_members_as_percent_of_their_mean_size": 2.0}}}, {"quantity": "shift from the substrate's own line, of a surface atom that the species has changed, in eV", "methods_and_checks": ["Plane-wave PAW DFT in VASP 6.6.1, as the difference of total energies with and without a core hole, corrected on a surface for the hole's periodic images. Each functional takes the same structure, which r²SCAN+rVV10 in our DFT code relaxed, mostly from a learned potential's proposal. Each element's binding energies are tied to one measured line, so the functionals' agreement on their size shows little, and it's their changes between members that test them. The runs have a frozen core, and on our test molecules r²SCAN's 2p shifts of Al, Si, P and S were on average 6 to 7% larger than all-electron PySCF's, by up to 0.6 eV, and some metals' were off by as large a share or more. A small shift whose initial- and final-state parts nearly cancel can be off by a larger one. A member with unlike atoms of an element gives the sort that its note names. Unless the quantity names an element, that atom can be of another element from one member to the next, as the one that binds comes first. Outside metals each face has its own zero, its vacuum level, so a change of binding energy between faces includes that of their potentials, and spectra wouldn't show it as it stands. Members can differ in their site and coverage, and their own records have the known errors."], "members": [{"member": "ZrCl4", "note": "4f7/2 of surface Hf bonded to 6 O, and to Cl of the species; its sort is unchecked against measurements", "r²SCAN": 0.17, "HSE06": 0.19, "PBEsol": 0.14}, {"member": "Zr(NMe2)4", "note": "4f7/2 of surface Hf bonded to 6 O, and to N of the species; its sort is unchecked against measurements", "r²SCAN": 0.55, "HSE06": 0.63, "PBEsol": 0.47}, {"member": "ZrCp(NMe2)3", "note": "4f7/2 of surface Hf bonded to 6 O, and to N of the species; its sort is unchecked against measurements", "r²SCAN": 0.56, "HSE06": 0.62, "PBEsol": 0.49}], "agreement": {"margin": 0.1, "all methods": {"on_each_member's_sign": {"agree": 3, "disagree": 0}, "on_each_pair's_order": {"agree": 2, "disagree": 0, "too_close_to_tell": 1}}, "HSE06 against r²SCAN": {"on_each_member's_sign": {"agree": 3, "disagree": 0}, "on_each_pair's_order": {"agree": 2, "disagree": 0, "too_close_to_tell": 1}, "mean_difference": 0.0533, "mean_absolute_difference_as_percent_of_the_mean_size": 12.5, "mean_absolute_difference_in_changes_between_members_as_percent_of_their_mean_size": 15.4}, "PBEsol against r²SCAN": {"on_each_member's_sign": {"agree": 3, "disagree": 0}, "on_each_pair's_order": {"agree": 2, "disagree": 0, "too_close_to_tell": 1}, "mean_difference": -0.06, "mean_absolute_difference_as_percent_of_the_mean_size": 14.1, "mean_absolute_difference_in_changes_between_members_as_percent_of_their_mean_size": 12.8}}}, {"quantity": "N 1s binding energy from the clean face's vacuum level, in eV", "methods_and_checks": ["Plane-wave PAW DFT in VASP 6.6.1, as the difference of total energies with and without a core hole, corrected on a surface for the hole's periodic images. Each functional takes the same structure, which r²SCAN+rVV10 in our DFT code relaxed, mostly from a learned potential's proposal. Each element's binding energies are tied to one measured line, so the functionals' agreement on their size shows little, and it's their changes between members that test them. The runs have a frozen core, and on our test molecules r²SCAN's 2p shifts of Al, Si, P and S were on average 6 to 7% larger than all-electron PySCF's, by up to 0.6 eV, and some metals' were off by as large a share or more. A small shift whose initial- and final-state parts nearly cancel can be off by a larger one. A member with unlike atoms of an element gives the sort that its note names. Unless the quantity names an element, that atom can be of another element from one member to the next, as the one that binds comes first. Outside metals each face has its own zero, its vacuum level, so a change of binding energy between faces includes that of their potentials, and spectra wouldn't show it as it stands. Members can differ in their site and coverage, and their own records have the known errors."], "members": [{"member": "Zr(NMe2)4", "note": "1s of N in Zr(NMe2)4, bonded to 2 C and Zr, and to Hf of the surface; its sort is unchecked against measurements", "r²SCAN": 402.81, "HSE06": 402.96, "PBEsol": 402.93}, {"member": "ZrCp(NMe2)3", "note": "1s of N in ZrCp(NMe2)3, bonded to 2 C and Zr, and to Hf of the surface; its sort is unchecked against measurements", "r²SCAN": 402.56, "HSE06": 402.67, "PBEsol": 402.69}], "agreement": {"margin": 0.1, "all methods": {"on_each_member's_sign": {"agree": 2, "disagree": 0}, "on_each_pair's_order": {"agree": 1, "disagree": 0}}, "HSE06 against r²SCAN": {"on_each_member's_sign": {"agree": 2, "disagree": 0}, "on_each_pair's_order": {"agree": 1, "disagree": 0}, "mean_difference": 0.13, "mean_absolute_difference_as_percent_of_the_mean_size": 0.0, "mean_absolute_difference_in_changes_between_members_as_percent_of_their_mean_size": 16.0}, "PBEsol against r²SCAN": {"on_each_member's_sign": {"agree": 2, "disagree": 0}, "on_each_pair's_order": {"agree": 1, "disagree": 0}, "mean_difference": 0.125, "mean_absolute_difference_as_percent_of_the_mean_size": 0.0, "mean_absolute_difference_in_changes_between_members_as_percent_of_their_mean_size": 4.0}}}, {"quantity": "C 1s binding energy from the clean face's vacuum level, in eV", "methods_and_checks": ["Plane-wave PAW DFT in VASP 6.6.1, as the difference of total energies with and without a core hole, corrected on a surface for the hole's periodic images. Each functional takes the same structure, which r²SCAN+rVV10 in our DFT code relaxed, mostly from a learned potential's proposal. Each element's binding energies are tied to one measured line, so the functionals' agreement on their size shows little, and it's their changes between members that test them. The runs have a frozen core, and on our test molecules r²SCAN's 2p shifts of Al, Si, P and S were on average 6 to 7% larger than all-electron PySCF's, by up to 0.6 eV, and some metals' were off by as large a share or more. A small shift whose initial- and final-state parts nearly cancel can be off by a larger one. A member with unlike atoms of an element gives the sort that its note names. Unless the quantity names an element, that atom can be of another element from one member to the next, as the one that binds comes first. Outside metals each face has its own zero, its vacuum level, so a change of binding energy between faces includes that of their potentials, and spectra wouldn't show it as it stands. Members can differ in their site and coverage, and their own records have the known errors."], "members": [{"member": "Zr(NMe2)4", "note": "1s of C in Zr(NMe2)4, bonded to 3 H and N; its sort is unchecked against measurements", "r²SCAN": 290.34, "HSE06": 290.4, "PBEsol": 290.29}, {"member": "ZrCp(NMe2)3", "note": "1s of C in ZrCp(NMe2)3, bonded to 3 H and N; its sort is unchecked against measurements", "r²SCAN": 290.04, "HSE06": 290.07, "PBEsol": 290.0}], "agreement": {"margin": 0.1, "all methods": {"on_each_member's_sign": {"agree": 2, "disagree": 0}, "on_each_pair's_order": {"agree": 1, "disagree": 0}}, "HSE06 against r²SCAN": {"on_each_member's_sign": {"agree": 2, "disagree": 0}, "on_each_pair's_order": {"agree": 1, "disagree": 0}, "mean_difference": 0.045, "mean_absolute_difference_as_percent_of_the_mean_size": 0.0, "mean_absolute_difference_in_changes_between_members_as_percent_of_their_mean_size": 10.0}, "PBEsol against r²SCAN": {"on_each_member's_sign": {"agree": 2, "disagree": 0}, "on_each_pair's_order": {"agree": 1, "disagree": 0}, "mean_difference": -0.045, "mean_absolute_difference_as_percent_of_the_mean_size": 0.0, "mean_absolute_difference_in_changes_between_members_as_percent_of_their_mean_size": 3.3}}}]}